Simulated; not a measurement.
{"formula": "W2MoTe4S2", "space_group": "P3m1", "property": "band gap", "method": {"name": "HSE06, without phonons or spin–orbit coupling, but for the values that name the coupling", "program": "dft", "known_error": "In our tests HSE06 closed several narrow gaps, of up to 0.3 eV, and an optical one of 0.75 eV. A zero can also be false where the real crystal has a lower symmetry."}, "notes": ["The calculation keeps the crystal's symmetry, so it could miss a gap that needs orbitals or charges to order, or atoms to pair."], "caution": "The crystal's structure or ground state is in some doubt; see the notes after the results.", "structure": {"cell": {"a": 3.398, "c": 21.183}, "sites": [["W", "1a", 0, 0, 0], ["W", "1b", "1/3", "2/3", 0.3138], ["Mo", "1a", 0, 0, 0.6559], ["Te", "1a", 0, 0, 0.2261], ["Te", "1a", 0, 0, 0.4015], ["Te", "1b", "1/3", "2/3", 0.5685], ["Te", "1b", "1/3", "2/3", 0.7433], ["S", "1b", "1/3", "2/3", 0.0705], ["S", "1b", "1/3", "2/3", 0.9296]], "relaxed_in": "r²SCAN+rVV10", "starting_structure": "a calculated one from the Alexandria database"}, "values": {"band_gap_eV": 0.0, "band_gap_with_spin_orbit_eV": 0.0}, "ground_state": {"method": "r²SCAN+rVV10", "program": "dft", "energy_above_hull_meV_per_atom": 102, "band_gap_eV": 0.0, "band_gap_with_spin_orbit_eV": 0.0, "magnetic_order": "none"}, "notes_on_the_results": {"notes": ["The bands touch, cross or nearly do, so any gap is under 0.05 eV.", "The band edges aren't followed once the gap has closed, so how far the bands overlap or have crossed is unknown.", "When HSE06 is made self-consistent with spin–orbit coupling, any gap is still under 0.05 eV.", "The remaining notes are on the crystal's structure and ground state.", "The ground state's bands, in r²SCAN+rVV10, touch or overlap only slightly, and that functional can close a real gap."]}, "run_times": {"this_property": ["HSE06 single point with band energies (9 atoms, 144 k-points, bands at 5 k-points): 70 s on 16 vCPUs (Intel Xeon).", "HSE06 single point (9 atoms, 144 k-points): 23 s on 16 vCPUs (AMD EPYC).", "HSE06+SOC single point with band energies (9 atoms, 144 k-points, bands at 2 k-points): 3.9 min on 32 vCPUs (AMD EPYC).", "Together these used 2.5 vCPU-hours."]}}